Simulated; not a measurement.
{"property": "capture of carriers at a defect's level", "host": "β-Si₃N₄", "formula": "Si3N4", "space_group": "P6_3/m", "defect": "Mg on a site of Si next to P on a site of Si", "symbol": "Mg_Si–P_Si", "level": "(-1/-2)", "series": ["Capture at the levels of Mg_Si–P_Si in β-Si₃N₄", "Capture at the (-1/-2) level of Mg_Si in β-Si₃N₄, alone and with a neighbouring defect", "Capture at the (-1/-2) level of P_Si in β-Si₃N₄, alone and with a neighbouring defect"], "method": "Every value is calculated by DFT, and not measured, in our plane-wave PAW DFT code. Each is under its method's name: the screened hybrid HSE06; DD-r²SCAN, which is r²SCAN with a share of 1/ε∞ = 0.248 of unscreened exact exchange; the middle-range hybrid HISS; or plain r²SCAN, whose gap is too narrow. The cell has 168 sites, on r²SCAN's lattice, with one mean-value k-point and smooth cutoffs centred on 480 eV (HSE06 and HISS) and 510 eV (DD-r²SCAN and r²SCAN). Each charge's start came from a search of many sites, shapes and spins in r²SCAN and HSE06, on an earlier build. HSE06 relaxed those starts. To find two states that a downhill path joins, one charge's structure is then given the other charge and relaxed. Each method relaxed both states at those spins, and followed each along the line through the minima, with closed shells kept unpolarised. Lower electronic states were searched for at both minima's structures, and not at the other points. The points take a looser SCF tolerance than the default, which moved a test's energy by under 0.2 meV. Where the carrier leaves its orbital on the defect, the difference of the two curves is extended as a straight line. Levels have Kumagai and Oba's correction (Phys. Rev. B 89, 195205), and count from that method's own band edges. The ions beyond the cell are added, as a second vibration that a point charge displaces, to the relaxation energies, Huang–Rhys factors, light, barriers and cross-sections. Cross-sections follow Alkauskas, Yan and Van de Walle (Phys. Rev. B 90, 075202), on each method's anharmonic curves. All take HSE06's electron–phonon coupling with the bands within 26 meV of the edge, uncorrected for the cell's charge, and a point charge's Sommerfeld factor at HSE06's harmonic mean mass. That analysis is by our own code. There is no spin–orbit coupling, dispersion term, vibrational entropy or narrowing of the gap by vibrations.", "lab_check": {"result": "This kind missed most of the marks that were set before it was compared with measurements. Only its levels passed. The figures are HSE06's, mostly for Si, Ge and GaN, and no gate oxide or silicon nitride was checked.", "levels": "Passed in HSE06 and DD-r²SCAN, and missed in the other two. 55 of 57 were found, and missed by 0.13 eV on average (10% of the gap), and by up to 0.67. DD-r²SCAN's missed by 0.13, HISS's by 0.18 and r²SCAN's by 0.28. Differences within a host missed by 0.14 eV, which is 90% of their mean size, though those over 0.2 eV had the right sign in 93% of pairs. The only three in oxides (Ga₂O₃ and ZnO) were all about 0.4 eV too shallow (34 to 71% of their depth). HSE06's gaps of GaN and AlN are 8% too narrow, and the other hybrids' 5 to 16% too wide. Oxides' gaps may be further off.", "relaxation_energies": "Missed. 20 were too large by 0.17 eV on average (53% of the measured mean), as an offset and not a factor, and the other hybrids' were larger still. In GaN about 0.07 eV of that comes from how the measured ones are defined. Changes within a host were good to 28%, and those over 0.1 eV had the right sign in 96% of pairs. Ten phonon energies were 37% too low, largely as they leave out the ions beyond the cell.", "light": "Missed. All 16 energies were too low, by 0.45 eV on average (17%; DD-r²SCAN's missed by 12% and HISS's by 11%) and by up to 1.3 in ZnO, though changes over 0.2 eV within a host all had the right sign. Ten widths in GaN were within 11% on average, but their order was unreliable.", "cross_sections": "Missed badly. 30 of 44 got a value. The 16 that release under three times their relaxation energy were off by a median factor of 10, and by up to 10⁵. The other 14 were off by a median factor of about 6,000, and by up to 10¹⁰ or more, nearly all too low, as were all 7 at attractive centres.", "barriers": "Missed. The cross-sections' own had a value for only 11, which missed by 0.02 eV on average, or as much as their size. Of the 16 classical barriers on the curves, 8 were under 0.1 eV, and the rest were 0.12 to 2.3 eV. So a high barrier or a small cross-section here doesn't show that the real capture is slow."}, "known_error": "A random sample, of 69 levels of 25 defects, was repeated in HSE06 in a cell about twice as large, at one k-point. In gaps over 2 eV the levels moved by 0.3% of the gap on average, the relaxation energies by 1.5% of their mean and the barriers by 5% of theirs. In narrower gaps those were 1.3%, 7% and 27%, the last mostly in a few cases. Cross-sections typically moved under twofold, but at worst by over 10⁵ (in Ge). By the later, fuller set of those repeats, about one in nine distances between the minima, and one in seven Huang–Rhys factors, moved by 10% or more. Searching 26 crossings in all coordinates changed their barriers by about 20% of their mean, and lowered 5 by over 0.1 eV. In a small cell, VASP's HSE06 repeated 172 sums of the two relaxation energies to 0.3% of their mean in the wider gaps, and to 0.5% in the narrower. In one more it ended in another electronic state, and was 55% higher. A barrier that rests on an extended curve is rough. Searching 61 defects again, with three times the random moves, found a lower state at 7 of their 183 stable charges (4%).", "definitions": "Q is the mass-weighted distance along the straight line from the higher charge's minimum (x = 0) to the lower's (x = 1). A charge's relaxation energy is its energy at the other's structure above its own minimum. Its phonon energy is from the cell's curvature along Q about that minimum, and its Huang–Rhys factor counts the phonons in its relaxation. A barrier on the curves is the least classical energy at which the two states meet, with the carrier at its band's edge. Tunnelling or a crossing off the line can make a real activation energy far lower, and a repulsive centre's field adds to it. Marcus's is (released − λ)²/4λ, for the mean relaxation energy λ, where the two are within twofold. A capture is inverted if it releases more than the final charge's relaxation energy. Light's energies are vertical ones, between the level and that band's edge. They're given where they lie in the gap and both charges keep the carrier on the defect, and don't show that it glows. A width is at half height, for a Gaussian. It takes one vibration along the line for all those in the cell, and so is narrower than they would give wherever soft and stiff ones both take part. A cross-section is for direct capture by many phonons alone, into one final structure, and is the coefficient over √(3kT/m), with the density-of-states mass. It leaves out capture through excited or hydrogen-like states, other vibrations, Auger capture and light, so a real one can be far larger. The carrier is taken to be in its band, though many oxides trap holes by themselves. A host's atom between the sites, with an empty site beside it, has sometimes just swung aside by about 1 Å, with its bonds whole. A small v is a vacancy.", "notes_with_values_in_HSE06_unless_they_name_another_method": ["Some of these results are doubtful; see the notes after them."], "band_gap_eV": {"HSE06": 5.77, "DD-r²SCAN": 6.95, "HISS": 6.62, "r²SCAN": 4.99}, "level_above_valence_band_eV": {"HSE06": 5.62, "DD-r²SCAN": 6.18, "HISS": 6.28, "r²SCAN": 4.89}, "distance_between_the_minima_u½Å": {"HSE06": 2.34, "DD-r²SCAN": 2.33, "HISS": 2.32, "r²SCAN": 2.32}, "longest_move_of_an_atom_Å": {"HSE06": 0.25, "DD-r²SCAN": 0.26, "HISS": 0.26, "r²SCAN": 0.26}, "part_of_each_relaxation_energy_from_ions_beyond_the_cell_eV": 0.21, "states": [{"charge": -1, "net_spin_μB": 0, "structure_in_HSE06": "One P lies on a 4-fold site of Si, with 4 N at 1.57 to 1.68 Å. Those two atoms are 3.05 Å apart.", "relaxation_energy_eV": {"HSE06": 1.97, "DD-r²SCAN": 2.1, "HISS": 2.14, "r²SCAN": 1.91}, "phonon_energy_meV": {"HSE06": 55, "DD-r²SCAN": 57, "HISS": 58, "r²SCAN": 55}, "Huang_Rhys_factor": {"HSE06": 34.0, "DD-r²SCAN": 35.0, "HISS": 35.0, "r²SCAN": 33.0}}, {"charge": -2, "net_spin_μB": 1, "structure_in_HSE06": "One Mg lies on a 4-fold site of Si, with 4 N at 1.94 to 1.99 Å. One P lies on a 4-fold site of Si, with 4 N at 1.62 to 1.85 Å. Those two atoms are 3.09 Å apart.", "relaxation_is_a_rough_one_from_an_extended_curve_in": "HSE06, DD-r²SCAN, HISS and r²SCAN", "relaxation_energy_eV": {"HSE06": 1.51, "DD-r²SCAN": 1.39, "HISS": 1.75, "r²SCAN": 1.44}, "phonon_energy_meV": {"HSE06": 48, "DD-r²SCAN": 51, "HISS": 52, "r²SCAN": 48}, "Huang_Rhys_factor": {"HSE06": 28.0, "DD-r²SCAN": 25.0, "HISS": 31.0, "r²SCAN": 28.0}}], "electron_capture": {"reaction": "Mg_Si–P_Si(-1) + e⁻ → Mg_Si–P_Si(-2)", "centre": "repulsive", "energy_released_eV": {"HSE06": 0.15, "DD-r²SCAN": 0.77, "HISS": 0.34, "r²SCAN": 0.1}, "barrier_rests_on_an_extended_curve_in": "HSE06, DD-r²SCAN, HISS and r²SCAN", "Marcus's_barrier_eV": {"HSE06": 0.36, "DD-r²SCAN": 0.14, "HISS": 0.33, "r²SCAN": 0.37}, "absorbed_light_that_frees_the_carrier_eV": {"HSE06": 2.12, "DD-r²SCAN": 2.87, "HISS": 2.49, "r²SCAN": 2.01}, "direct_multiphonon_cross_section_at_300_K_cm²": {"HSE06": 7.1e-22, "DD-r²SCAN": 8.6e-18, "HISS": 2.8e-21, "r²SCAN": 4.2e-22}, "its_range_among_the_hybrids_in_decades": 4.1, "in_HSE06": {"coupling_eV_per_u½Å": 0.12, "coupling_taken_at": "Mg_Si–P_Si(-2)", "Sommerfeld_factor_at_300_K": 0.0019, "coefficient_at_300_K_cm³_per_s": 9.9e-15, "cross_section_cm²": {"150 K": "under 1e-24", "450 K": 4e-20}, "its_activation_energy_near_300_K_eV": 0.28}}, "hole_capture": {"reaction": "Mg_Si–P_Si(-2) + h⁺ → Mg_Si–P_Si(-1)", "centre": "attractive", "energy_released_eV": {"HSE06": 5.62, "DD-r²SCAN": 6.18, "HISS": 6.28, "r²SCAN": 4.89}, "barrier_on_the_curves_eV": {"HSE06": "over 2.5", "DD-r²SCAN": "over 2.5", "HISS": "over 2.5"}, "Marcus's_barrier_eV": {"HSE06": 2.16, "DD-r²SCAN": "over 2.5", "HISS": 2.41, "r²SCAN": 1.54}, "emitted_light_eV": {"HSE06": 3.64, "DD-r²SCAN": 4.08, "HISS": 4.14, "r²SCAN": 2.98}, "its_width_at_0_K_eV": {"HSE06": 0.79, "DD-r²SCAN": 0.81, "HISS": 0.83, "r²SCAN": 0.78}, "doubts_on_the_cross_section": "An attractive centre often captures much faster through its hydrogen-like states.", "direct_multiphonon_cross_section_at_300_K_cm²": {"HSE06": "under 1e-24", "DD-r²SCAN": "under 1e-24", "HISS": "under 1e-24", "r²SCAN": 2e-24}, "in_HSE06": {"coupling_eV_per_u½Å": 0.077, "coupling_taken_at": "Mg_Si–P_Si(-2)", "Sommerfeld_factor_at_300_K": 41.0}}, "agreement_between_methods": {"the_level_lies": {"in the gap's upper half": "HSE06, DD-r²SCAN, HISS and r²SCAN"}, "the_lower_barrier_on_the_curves_is": {"the electron's": "HSE06, DD-r²SCAN, HISS and r²SCAN"}, "the_electron's_capture_is": {"not inverted": "HSE06, DD-r²SCAN, HISS and r²SCAN"}, "the_hole's_capture_is": {"inverted": "HSE06, DD-r²SCAN, HISS and r²SCAN"}, "range_of_λ_among_the_hybrids_as_percent_of_its_mean": 11}, "atoms_in_HSE06": {"orbital_that_takes_the_carrier": "By Löwdin's projections at x = 0.5 and one k-point, which can make like atoms differ, it has 38% on P1 (mostly p), 13% on N4 (mostly p), 12% on N3 (mostly p), 8% on Si2 (mostly p) and 7% on Si1 (mostly p), and 5% on the half of the atoms that is furthest from the defect.", "bonds_and_near_distances_that_change_most_Å_from_-1_to_-2": ["N4–P1 1.681 → 1.850", "Si2–N4 1.825 → 1.706", "N3–P1 1.677 → 1.794", "N3–Si1 1.779 → 1.680", "Si4–N4 1.769 → 1.714", "Si3–N3 1.760 → 1.710"], "columns": "atom | place at x = 0, in Å from the defect's middle | move to x = 1, in Å | moments at x = 0 and 1, in μB | Bader charges likewise", "nearest_atoms": ["Mg1 | 0.12 -1.32 0.76 | -0.01 0.09 -0.01 | 0.00 0.00 | 1.70 1.70", "P1 | -0.12 1.32 -0.76 | -0.11 0.12 -0.03 | 0.00 0.37 | 3.60 2.75", "N1 | 0.07 -0.23 -0.90 | -0.06 0.07 -0.02 | 0.00 0.01 | -2.31 -2.31", "N2 | 1.40 2.00 -0.71 | -0.02 0.02 -0.01 | 0.00 0.03 | -2.32 -2.31", "N3 | -0.94 1.83 -2.13 | -0.03 -0.02 -0.24 | 0.00 0.15 | -2.32 -2.27", "N4 | -0.92 1.75 0.66 | -0.04 -0.07 0.24 | 0.00 0.17 | -2.31 -2.22", "N5 | 1.62 -2.54 0.73 | -0.03 0.03 0.01 | 0.00 0.00 | -2.38 -2.38", "N6 | 0.08 -0.29 2.40 | 0.08 -0.01 0.06 | 0.00 0.00 | -2.38 -2.39", "N7 | -1.45 -2.46 0.75 | 0.01 0.01 0.00 | 0.00 0.00 | -2.38 -2.38", "Si1 | -0.13 1.31 -3.62 | 0.00 -0.01 -0.11 | 0.00 0.04 | 3.18 3.19", "Si2 | -0.10 1.32 2.24 | 0.00 -0.02 0.09 | 0.00 0.05 | 3.18 3.19", "Si3 | -2.57 2.49 -2.15 | 0.03 -0.02 -0.04 | 0.00 0.03 | 3.19 3.19", "Si4 | -2.54 2.45 0.73 | 0.04 -0.03 0.04 | 0.00 0.03 | 3.18 3.18"]}, "curves_in_HSE06": {"columns": "x | Q in u½Å | the cell's energy in eV above its own minimum, of Mg_Si–P_Si(-1) | of Mg_Si–P_Si(-2). Brackets mark a point that the curve leaves out, as one charge's electrons are changing their state there or before it, and a dash one that wasn't obtained.", "points": ["-1.12 | -2.61 | 2.605 | (3.477)", "-0.55 | -1.28 | 0.606 | (1.489)", "-0.27 | -0.63 | 0.148 | (1.005)", "0.00 | 0.00 | 0.000 | (0.763)", "0.25 | 0.58 | 0.120 | (0.580)", "0.50 | 1.17 | 0.468 | 0.320", "0.75 | 1.75 | 1.025 | 0.091", "1.00 | 2.34 | 1.769 | 0.000", "1.32 | 3.08 | 2.944 | 0.164", "1.61 | 3.75 | 4.186 | 0.602", "1.92 | 4.49 | 5.686 | 1.392", "2.27 | 5.30 | 7.404 | 2.583"]}, "host_crystal": {"primitive_cell_Å": ["0.0000 0.0000 -2.9061", "3.8027 -6.5865 0.0000", "-7.6055 0.0000 0.0000"], "supercell_matrix": [[0, 2, 1], [0, 1, -1], [-4, -1, 0]], "nearest_image_Å": 13.2, "means_over_directions_in_r²SCAN": {"optical_permittivity": 4.02, "static_permittivity": 7.75, "mean_longitudinal_optical_phonon_meV": 130}, "masses_of_one_band_and_valley_in_HSE06": {"electron": {"density_of_states": 0.71, "harmonic_mean": 0.47}, "hole": {"density_of_states": 1.0, "harmonic_mean": 0.96}}}, "notes_on_the_results": {"notes_with_values_in_HSE06_unless_they_name_another_method": ["This Mg_Si–P_Si(-1) lies 0.05 eV above the lowest that was found at that charge. The level between the two charges' lowest states is at 5.67 eV from the valence band's edge.", "Mg_Si–P_Si(-2) is never the lowest charge (a negative U), by at least 0.72 eV: -1 and -3 are equal at 4.94 eV from the valence band's edge.", "In HSE06 and HISS the curves leave out one or more points at or between the minima, from where the energy or slope breaks from their trend, so barriers beyond that are less sure."]}, "run_times": ["HSE06 relaxation and search for lower electronic states in our DFT code, 3 runs (168 atoms): 16 to 37 s each on one H100.", "HSE06 in our DFT code: both charges' relaxations, the points of both curves, and the searches for lower electronic states (168 atoms): 131 s on one H100.", "HSE06 relaxation of the perfect supercell, and band edges in the primitive cell, in our DFT code (168 atoms): 27 s on one H200.", "HSE06 electron–phonon couplings with the band edges in our DFT code (168 atoms): 104 s on one H100.", "DD-r²SCAN in our DFT code: both charges' relaxations, the points of both curves, and the searches for lower electronic states (168 atoms): 157 s on one H100.", "DD-r²SCAN relaxation of the perfect supercell, and band edges in the primitive cell, in our DFT code (168 atoms): 17 s on one H200.", "HISS in our DFT code: both charges' relaxations, the points of both curves, and the searches for lower electronic states (168 atoms): 206 s on one H100.", "HISS relaxation of the perfect supercell, and band edges in the primitive cell, in our DFT code (168 atoms): 37 s on one H200.", "r²SCAN in our DFT code: both charges' relaxations, the points of both curves, and the searches for lower electronic states (168 atoms): 530 s on 32 vCPUs (AMD EPYC 9755).", "r²SCAN relaxation of the perfect supercell, and band edges in the primitive cell, in our DFT code (168 atoms): 12 s on 32 vCPUs (AMD EPYC)."]}